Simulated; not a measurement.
{"formula": "Na3TbY2Te6", "space_group": "C2/m", "property": "effective masses", "method": {"name": "r²SCAN+rVV10 without spin–orbit coupling or phonons, as the bare bands' conductivity masses, averaged over each edge's carriers at 300 K", "program": "Our DFT code and BoltzTraP2 26.3.1", "known_error": "We have no test with 4f electrons in the core, and in our tests against HSE06 with spin–orbit coupling, r²SCAN's mean masses were 8% off for the electrons of 12 semiconductors and 13% off for the holes of nine, which were mostly too light."}, "notes": ["A carrier's mass is the harmonic mean over directions.", "The distance to the next band is the least at one k-point, among the states within 0.1 eV of the edge.", "Spin–orbit coupling on its heavy atoms can change the masses markedly.", "Real 4f levels, which are left out, can lie within the gap, and then take the place of a band edge.", "Coordinates of k are in the reciprocal axes of the conventional cell.", "The remaining notes are on the crystal's structure and ground state.", "Tb is calculated as trivalent, with its 4f electrons held in the core, so their moment and levels are left out. Its PAW file is pslibrary's, regenerated with an added f projector that was set by agreement with VASP.", "The gap in r²SCAN+rVV10 is typically 20 to 30% too narrow, by our tests.", "With spin–orbit coupling a gap in r²SCAN+rVV10 is usually too narrow, so it needn't be nearer the real one than the gap without.", "The ground state's values with spin–orbit coupling are our DFT code's without it, plus the changes that VASP finds in r²SCAN, since our DFT code can't add it with our PAW files that hold 4f electrons in the core."], "caution": "The crystal's structure or ground state is in some doubt; see the notes after the results.", "values": {"electron_mass_mₑ": 0.46, "electron_masses_by_direction_mₑ": {"along b": 0.41, "along a": 0.41, "normal to the ab plane": 0.63}, "electron_density_of_states_mass_mₑ": 1.3, "effective_density_of_conduction_states_at_300_K_per_cm3": 3.6e+19, "conduction_bottom_at": "zone-boundary point k = (0, 1, 0)", "distance_to_the_next_conduction_band_eV": 0.32, "hole_mass_mₑ": 0.53, "hole_masses_by_direction_mₑ": {"along b": 0.38, "along a": 0.38, "normal to the ab plane": 2.4}, "hole_density_of_states_mass_mₑ": 1.1, "effective_density_of_valence_states_at_300_K_per_cm3": 2.7e+19, "valence_top_at": "Γ", "distance_to_the_next_valence_band_eV": 0.0}, "structure": {"cell": {"a": 7.62, "b": 13.196, "c": 7.851, "beta": 108.87}, "sites": [["Na", "2a", 0, 0, 0], ["Na", "4g", 0, 0.3334, 0], ["Tb", "2d", 0, 0.5, 0.5], ["Y", "4h", 0, 0.1667, 0.5], ["Te", "4i", 0.2449, 0, 0.736], ["Te", "8j", 0.2456, 0.3331, 0.736]], "relaxed_in": "r²SCAN+rVV10", "starting_structure": "a calculated one from the Alexandria database"}, "ground_state": {"method": "r²SCAN+rVV10", "program": "our DFT code", "energy_above_hull_meV_per_atom": 0, "magnetic_order_without_4f_moments": "none"}, "notes_on_the_results": {"notes": ["Two bands meet at the valence top, to within 5 meV.", "The remaining notes are on the crystal's structure and ground state.", "The ground state's band edges weren't searched for again with spin–orbit coupling, so its gap with that may be too wide."]}, "run_times": {"this_property": ["Our DFT code, r²SCAN+rVV10 single point with band energies, 6 runs (12 atoms, 3×3×3 k-mesh): from 10 s (bands at 52 k-points) to 58 s (bands at 204 k-points) on 16 vCPUs (Intel Xeon), summing to 3.2 min.", "BoltzTraP2, band interpolation and Boltzmann transport (12 atoms, 6 bands, 768 irreducible k-points): 34 s on 4 vCPUs (AMD EPYC).", "Together these used 54 vCPU-minutes."]}}